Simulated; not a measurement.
{"formula": "Pd9Bi2Sb", "space_group": "P4/mmm", "property": "relaxed structure and formation energy", "method": {"name": "r²SCAN", "program": "dft", "known_error": "On compounds other than oxides and halides in our tests, it missed measured formation enthalpies by 0.06 eV per atom and volumes by 1.6% on average. Its competing phases and elements may have used any of our builds. Put on one zero, their energies agreed within 0.13 meV per atom in nine of ten, but about one magnetic run in fifty ended in another state."}, "notes": ["A learned potential took the relaxation's first steps, and DFT finished it. No distortion of lower symmetry was looked for, except any that an order of spins or orbitals brings, so the crystal may be unstable against one.", "The hull is built from a list of measured and predicted phases of these elements, in the same method. Most of those were relaxed by a learned potential and then loosely by DFT, which in a few left the potential's cell as it was.", "In our tests the cohesive energies of 22 transition metals missed by 0.4 eV per atom on average, and a compound carries its elements' errors in proportion.", "Without spin–orbit coupling, which lowers free atoms of Tl, Pb, Bi and Po, the cohesive energy is too high.", "The states at the Fermi level are averaged over about 0.1 eV.", "A label such as Pd1 counts that element's sites, in the structure's order.", "The formation energy is relative to fcc Pd (ferromagnetic in r²SCAN, unlike the real metal; the moments lower that metal by about 10 meV per Pd atom), rhombohedral Bi and rhombohedral Sb.", "Our list of phases has no other structure of this formula, so none was compared."], "values": {"formation_energy_eV_per_atom": -0.256, "energy_above_hull_meV_per_atom": 46, "cohesive_energy_eV_per_atom": 3.92, "band_gap_eV": 0.0, "states_at_fermi_level_per_eV_per_atom": 0.94, "unenhanced_sommerfeld_coefficient_mJ_per_K2_per_mol_of_atoms": 2.21, "density_g_per_cm3": 12.23, "volume_Å3_per_atom": 16.95, "magnetic_order": "none", "formation_energy_with_spin_orbit_eV_per_atom": -0.221, "band_gap_with_spin_orbit_eV": 0.0, "states_at_fermi_level_with_spin_orbit_per_eV_per_atom": 0.85, "dimensions_of_bonding": 3, "is_polar": false, "nearest_neighbours_Å": {"Pd–Pd": 2.82, "Pd–Sb": 2.82, "Pd–Bi": 2.89}, "neighbours": {"Pd1": "8 Pd at 2.82 Å and 4 Sb at 2.89 Å [cuboctahedron]", "Pd2": "8 Pd (4 at 2.89 and 4 at 2.91 Å) and 4 Bi at 2.90 Å [cuboctahedron]", "Pd3": "4 Bi at 2.89 Å and 8 Pd (4 at 2.91 and 4 at 2.92 Å) [cuboctahedron]", "Pd4": "8 Pd (2 at 2.82, 4 at 2.89 and 2 at 2.92 Å), 2 Sb at 2.82 Å and 2 Bi at 2.93 Å [cuboctahedron]", "Bi": "12 Pd (4 at 2.89, 4 at 2.90 and 4 at 2.93 Å) [cuboctahedron]", "Sb": "12 Pd (8 at 2.82 and 4 at 2.89 Å) [cuboctahedron]"}, "lowest_mixture_of_other_formulas": [{"formula": "Pd3Bi", "space_group": "Pmma", "share_of_atoms": 0.643, "formation_energy_eV_per_atom": -0.239, "structure_is_from": "the Materials Project"}, {"formula": "Pd20Sb7", "space_group": "R-3", "share_of_atoms": 0.321, "formation_energy_eV_per_atom": -0.439, "structure_is_from": "the Materials Project"}, {"formula": "Pd5Bi", "space_group": "C2/m", "share_of_atoms": 0.036, "formation_energy_eV_per_atom": -0.195, "structure_is_from": "Alexandria"}], "energy_above_that_mixture_meV_per_atom": 46}, "structure": {"cell": {"a": 4.081, "c": 12.211}, "sites": [["Pd", "1a", 0, 0, 0], ["Pd", "2e", 0, 0.5, 0.5], ["Pd", "2g", 0, 0, 0.3295], ["Pd", "4i", 0, 0.5, 0.1591], ["Bi", "2h", 0.5, 0.5, 0.3309], ["Sb", "1c", 0.5, 0.5, 0]], "relaxed_in": "r²SCAN", "before_relaxation": {"source": "a calculated one from the Alexandria database", "space_group": "P4/mmm", "cell": {"a": 4.118, "c": 12.313}, "sites": [["Pd", "1a", 0, 0, 0], ["Pd", "2e", 0, 0.5, 0.5], ["Pd", "2g", 0, 0, 0.3297], ["Pd", "4i", 0, 0.5, 0.1589], ["Bi", "2h", 0.5, 0.5, 0.3308], ["Sb", "1c", 0.5, 0.5, 0]]}}, "notes_on_the_results": {"notes": ["The values with spin–orbit coupling rest on a further run, with no atom moved. All the others leave it out. In our tests on four compounds of Pb, formation energies lay 0.12 eV per atom below measured enthalpies on average without the coupling, and 0.03 below with it. The coupling's change in the states at the Fermi level is only rough, above all near a band's edge, since its tetrahedra aren't corrected for the bands' curvature.", "No lower state came from starting with parallel or opposed spins."]}, "run_times": {"relaxation_and_ground_state": ["The learned potential PET-MAD, first guess at the structure, which DFT may not use (12 atoms): 12 s on 4 vCPUs (AMD EPYC).", "r²SCAN single point, 13 runs (12 atoms): from 10 s (50 k-points, spin-polarised) to 48 s (144 k-points, spin-polarised, light settings) on 4 vCPUs, summing to 5.9 min.", "r²SCAN relaxation (12 atoms, 243 k-points, 5 steps): 11 s on 16 vCPUs (AMD EPYC).", "r²SCAN single point with band energies (12 atoms, 256 k-points, bands at 130 k-points): 18 s on 16 vCPUs (Intel Xeon).", "r²SCAN single point with density of states (12 atoms, 147 k-points, 1,176-point k-mesh for the density of states): 33 s on 16 vCPUs (Intel Xeon).", "r²SCAN+SOC single point with density of states (12 atoms, 147 k-points, 1,176-point k-mesh for the density of states): 34 s on 16 vCPUs (AMD EPYC).", "Together these used 50 vCPU-minutes."]}}